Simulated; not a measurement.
{"formula": "Ga2TeSe4", "space_group": "I4/m", "property": "orbital make-up of the electronic states", "method": {"name": "r²SCAN+rVV10, with Löwdin's projections of the states", "program": "our DFT code", "known_error": "In our tests on 61 crystals, our DFT code and VASP agreed within 0.05 eV on a centre and 1 point on a share nine times in ten, but another choice of orbitals often changes a share by 10 to 60% of itself, and typically moves a centre by 0.1 eV, or by 0.3 for an early metal's d and 0.7 for a metal's p."}, "notes": ["Our DFT code projects the states on free atoms' orbitals, made orthogonal by Löwdin's method, and our own script averages over energy, so counts and shares are approximate.", "A shell's centre is the mean energy of the middle 80% of its filled states, over all its element's atoms, and its marks are the means around their 10% and 90% points. Its count includes its share of the bonds, so a formally empty shell has one too.", "Energies are from the valence-band top, and states are counted down to −17 eV. A shell may have gaps between its marks, so its centre is a mean and needn't be a level. Weight in a distant band can pull a mark far out, and the centre too.", "The shares of the highest filled and the lowest empty state are means over any states that are degenerate with them. Those within 0.3 eV can differ, since a flatter band nearby can outweigh that state.", "The rest of the states lies in shells that aren't named, such as most elements' outer s, or in no orbital, as between the atoms.", "These states are calculated without spin–orbit coupling, which would split Se 4p and Te 5p.", "The remaining notes are on the crystal's structure and ground state.", "The gap in r²SCAN+rVV10 is typically 20 to 30% too narrow, by our tests."], "values": {"filled_shells": {"Ga 4s": {"electrons_per_atom": 1.0, "centre_eV": -7.05, "lower_mark_eV": -13.8, "upper_mark_eV": -3.8}, "Ga 4p": {"electrons_per_atom": 1.7, "centre_eV": null, "lower_mark_eV": null, "upper_mark_eV": -1.7}, "Te 5s": {"electrons_per_atom": 2.0, "centre_eV": -10.17, "lower_mark_eV": -13.2, "upper_mark_eV": -3.9}, "Te 5p": {"electrons_per_atom": 3.7, "centre_eV": -2.28, "lower_mark_eV": -6.1, "upper_mark_eV": -0.3}, "Se 4p": {"electrons_per_atom": 4.4, "centre_eV": -2.7, "lower_mark_eV": -5.8, "upper_mark_eV": -0.9}}, "shares_within_0.3_eV_of_the_valence_band_top_percent": {"Te 5p": 56, "Se 4p": 36, "Te 5s": 3, "Ga 4p": 2, "Ga 4s": 2, "the rest": 2}, "shares_within_0.3_eV_of_the_conduction_band_bottom_percent": {"Te 5p": 43, "Se 4p": 27, "Ga 4p": 14, "Ga 4s": 5, "the rest": 12}, "shares_of_the_highest_filled_state_percent": {"Te 5p": 60, "Se 4p": 33, "Te 5s": 3, "Ga 4s": 3, "Ga 4p": 1, "the rest": 1}, "shares_of_the_lowest_empty_state_percent": {"Te 5p": 39, "Se 4p": 21, "Ga 4p": 15, "Ga 4s": 10, "the rest": 15}}, "structure": {"cell": {"a": 7.509, "c": 6.402}, "sites": [["Ga", "4d", 0, 0.5, 0.25], ["Te", "2a", 0, 0, 0], ["Se", "8h", 0.1769, 0.3329, 0]], "relaxed_in": "r²SCAN+rVV10", "starting_structure": "a calculated one, made by putting other elements into a structure from the Materials Project or the Crystallography Open Database and relaxing it with the learned potential PET-OMat"}, "ground_state": {"method": "r²SCAN+rVV10", "program": "our DFT code", "energy_above_hull_meV_per_atom": 0, "magnetic_order": "none"}, "notes_on_the_results": {"notes": ["Part of Ga 4p lies far down, among the s bands, which pull its lower mark down to −13.5 eV, and can pull its centre too, which comes out at −6.08 eV, so neither is given as a value."]}, "run_times": {"this_property": ["Our DFT code, r²SCAN+rVV10 single point with density of states (7 atoms, 5×5×5 k-mesh, 12×12×12 k-mesh for the density of states): 12 s on 16 vCPUs (AMD EPYC)."]}}